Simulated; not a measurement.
{"formula": "HfNi2Si3", "space_group": "I4/mmm", "property": "orbital make-up of the electronic states", "method": {"name": "r²SCAN, with Löwdin's projections of the states", "program": "our DFT code", "known_error": "In our tests on 61 crystals, our DFT code and VASP agreed within 0.05 eV on a centre and 1 point on a share nine times in ten, but another choice of orbitals often changes a share by 10 to 60% of itself, and typically moves a centre by 0.1 eV, or by 0.3 for an early metal's d and 0.7 for a metal's p."}, "notes": ["Our DFT code projects the states on free atoms' orbitals, made orthogonal by Löwdin's method, and our own script averages over energy, so counts and shares are approximate.", "A shell's centre is the mean energy of the middle 80% of its filled states, over all its element's atoms, and its marks are the means around their 10% and 90% points. Its count includes its share of the bonds, so a formally empty shell has one too.", "Energies are from the Fermi level, and states are counted down to −12 eV, or −17 for Hf 5d and Si 3p. A shell may have gaps between its marks, so its centre is a mean and needn't be a level. Weight in a distant band can pull a mark far out, and the centre too.", "Densities of states are of both spins, and are converged to about 5%, except beside narrow peaks and in dips. Those at the Fermi level are averaged over about 0.1 eV, so beside a steep edge they take in its tail.", "The rest of the states lies in shells that aren't named, such as most elements' outer s, or in no orbital, as between the atoms. Most metals' empty p shells aren't projected on, so their neighbours' counts and shares take in part of that weight.", "These states are calculated without spin–orbit coupling, which would split Hf 5d."], "values": {"filled_shells": {"Hf 5d": {"electrons_per_atom": 3.2, "centre_eV": -3.04, "lower_mark_eV": -7.8, "upper_mark_eV": -0.6}, "Ni 3d": {"electrons_per_atom": 8.9, "centre_eV": -3.0, "lower_mark_eV": -4.8, "upper_mark_eV": -1.4}, "Si 3p": {"electrons_per_atom": 3.0, "centre_eV": -4.47, "lower_mark_eV": -8.8, "upper_mark_eV": -1.4}}, "states_at_the_fermi_level_per_eV_per_atom": 0.3, "mean_states_per_eV_per_atom_in_ranges_from_the_fermi_level": {"−1.5 to 0 eV": 0.45, "−0.3 to 0 eV": 0.34, "0 to 0.3 eV": 0.31, "0 to 1.5 eV": 0.23}, "shares_at_the_fermi_level_percent": {"Ni 3d": 42, "Hf 5d": 25, "Si 3p": 24, "the rest": 9}, "states_at_the_fermi_level_per_eV_per_atom_of_its_element": {"Hf 5d": 0.45, "Ni 3d": 0.38, "Si 3p": 0.15}}, "structure": {"cell": {"a": 3.762, "c": 23.312}, "sites": [["Hf", "4e", 0, 0, 0.1503], ["Ni", "4d", 0, 0.5, 0.25], ["Ni", "4e", 0, 0, 0.3999], ["Si", "4e", 0, 0, 0.3049], ["Si", "8g", 0, 0.5, 0.0505]], "relaxed_in": "r²SCAN", "starting_structure": "a calculated one, made by putting other elements into a structure from the Materials Project or the Crystallography Open Database and relaxing it with the learned potential PET-OMat"}, "ground_state": {"method": "r²SCAN", "program": "our DFT code", "energy_above_hull_meV_per_atom": 0, "magnetic_order": "none"}, "notes_on_the_results": {"notes": ["Within 1.5 eV of the Fermi level the density of states, per eV and atom and averaged over about 0.1 eV, is highest (0.90) at the lower end of that range. Within 1.5 eV of the Fermi level it is lowest (0.15) at +1.30 eV."]}, "run_times": {"this_property": ["Our DFT code, r²SCAN single point with density of states (12 atoms, 10×10×10 k-mesh, 18×18×18 k-mesh for the density of states): 39 s on 16 vCPUs (AMD EPYC)."]}}